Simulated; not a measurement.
{"formula": "K3Ba2WO6", "space_group": "P-1", "property": "refractive index and optical absorption", "method": {"name": "r²SCAN+U by independent particles, moved to HSE06's gap, without excitons, local fields, phonons or spin–orbit coupling", "program": "dft", "known_error": "We have no test on magnets, and in our tests on 54 other crystals with direct gaps over 1.2 eV, it missed the refractive index measured below the gap by 3% on average."}, "notes": ["In a magnet one shift for all transitions is crude, and those within an ion's own shell, which colour many such crystals, are missing. If p, d or f levels of W form a band edge, spin–orbit coupling mixes them, which can brighten a weak or forbidden transition, though not one that parity forbids, and can shrink the spread between polarisations.", "Spin–orbit coupling, which is left out, may change the gap and this spectrum.", "The onsets share the error of HSE06's gap. In our one test on a magnet of a 4d or 5d metal HSE06's gap was about 2 eV wider than the measured one, and in 44 magnetic insulators of 3d metals it missed by 0.7 eV on average.", "The remaining notes are on the crystal's structure and ground state.", "The gap in r²SCAN+U may be too narrow, but a U on Mo or W can also open a gap in a crystal that is really a metal.", "The magnetic orders were compared without spin–orbit coupling, which is strong on W, and can change which is lowest.", "r²SCAN+U can choose the wrong magnetic order, or give one to a crystal that really has none.", "A U can give moments to a compound with one d electron that really has none, as it does the metal SrVO₃, and VO₂, whose ions really pair.", "With a U, an order of the d orbitals can distort a crystal far more than it really does."], "caution": "Some of these results are doubtful; see the notes after them.", "structure": {"cell": {"a": 6.342, "b": 6.378, "c": 6.454, "alpha": 80.35, "beta": 70.77, "gamma": 60.8}, "sites": [["K", "1a", 0, 0, 0], ["K", "2i", 0.3567, 0.3042, 0.9963], ["Ba", "2i", 0.1695, 0.6666, 0.5005], ["W", "1f", 0.5, 0, 0.5], ["O", "2i", 0.1948, 0.2442, 0.6859], ["O", "2i", 0.2887, 0.0051, 0.3115], ["O", "2i", 0.4357, 0.7308, 0.6954]], "relaxed_in": "r²SCAN+U (U = 3 eV on W)", "starting_structure": "a calculated one from the Alexandria database"}, "values": {"refractive_index_at_long_wavelengths": 1.97, "electronic_permittivity": 3.88, "refractive_index_at_589_nm": 1.98, "refractive_index_at_589_nm_by_polarisation": {"along c": 1.88, "at 26° from a": 1.98, "at 48° from b": 2.07}, "birefringence_at_long_wavelengths": 0.082, "birefringence_at_589_nm": 0.185, "abbe_number": null, "onset_of_direct_absorption_at_1_per_μm_eV": 1.56, "onset_above_band_gap_eV": 0.49, "onset_of_direct_absorption_at_10_per_μm_eV": 4.15, "direct_absorption_at_589_nm_per_μm": 1.1, "efficiency_of_an_ideal_solar_cell_0.5_μm_thick_by_direct_absorption_percent": 17.1}, "ground_state": {"method": "r²SCAN+U", "program": "dft", "energy_above_hull_meV_per_atom": 77, "magnetic_order": "ferromagnetic", "kind_of_order_is_decided_in_this_method": false}, "notes_on_the_results": {"notes": ["The least direct gap is 1.22 eV, as in HSE06. The band gap in HSE06 is 1.08 eV, and without a phonon or the flip of a spin nothing is absorbed between the two.", "The transition across r²SCAN+U's least direct gap, at Γ, is forbidden or nearly so: its Kane energy 2|p|²/m is under 0.01 eV. The first transition at that point whose mean Kane energy is 1 eV or more lies 2.50 eV higher.", "Direct absorption that is under 1 per μm, but can still matter in a thick piece, begins at the least direct gap of 1.22 eV.", "Some polarisation reaches 1 per μm at 1.36 eV, and at 2.00 eV all of them do, a spread of 0.64 eV. The first polarisation lies at 47° from c and the last at 34° from b, 63° apart.", "Up to 8 eV, the mean ε₂, smoothed by 0.1 eV, has peaks of 0.35 at 1.9 eV, 0.33 at 2.7 eV, 3.3 at 5.2 eV and 2.8 at 7.0 eV.", "Light of 589 nm lies above the direct gap, so the index there is the real part of a complex one, which we haven't tested and which can change fast with the wavelength. The mean index rises by 0.0220 from 656 to 486 nm, for an Abbe number of 44.4, which doesn't count, since the crystal absorbs at or near those wavelengths.", "Sunlight (AM1.5G) offers 44.7 mA/cm² above the band gap of 1.08 eV, of which a film 500 nm thick on a mirror, with no reflection at its front, absorbs 24.2 by direct transitions. With only the radiative loss of a perfect absorber with that gap, a film's efficiency would be 17.1%.", "HSE06 can hold up moments and open a false gap in a compound of a 4d or 5d metal that is really a metal, as many ruthenates and molybdates are.", "The remaining notes are on the crystal's structure and ground state.", "The crystal's relaxation began in space group C2/m with 12 atoms in the primitive cell, and didn't keep that symmetry.", "The lowest calculated mixture of competing phases rests on the fitted energy of W, with which that metal's compounds are usually off by 0.1 eV for each of its atoms, and seldom by over 0.3. Alloys and other metal-rich compounds of W are left out in r²SCAN+U, and one of them might lower the mixture.", "The magnetic order is undecided, since the lowest states are too close to rank with confidence."]}, "run_times": {"this_property": ["HSE06 single point with band energies, 2 runs (12 atoms, 48 k-points, bands at 6 k-points, spin-polarised): 50 to 62 s each on 16 vCPUs (Intel Xeon).", "PBEsol+U single point, 2 runs (12 atoms, 18 k-points, spin-polarised): 5 to 6 s each on 4 vCPUs (AMD EPYC).", "PBEsol+U search for the lowest filling of the orbitals (12 atoms, 18 k-points, spin-polarised, light settings): 32 s on 4 vCPUs (AMD EPYC).", "r²SCAN+U single point with independent-particle optics (12 atoms, 210 k-points, 108 bands, k·p interpolation between the k-points, spin-polarised): 64 s on 16 vCPUs (Intel Xeon).", "r²SCAN+U single point with independent-particle optics (12 atoms, 210 k-points, 1 k-point for the optics, 32 empty bands, spin-polarised): 71 s on 16 vCPUs (Intel Xeon).", "Together these used 69 vCPU-minutes."]}}